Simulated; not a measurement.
{"formula": "Mg4NiSb", "space_group": "Immm", "property": "electric field gradients and quadrupole couplings", "method": {"name": "r²SCAN", "program": "our DFT code", "known_error": "In our tests on 74 crystals, 83 quadrupole couplings of various elements lay typically 10% from the measured ones, and within 25% four times in five, though small ones can be far off."}, "notes": ["The gradients are for atoms at rest. Vzz is the tensor's principal value of largest size. A coupling is the size of eQVzz/h, for the isotope's tabulated quadrupole moment Q (Stone, IAEA, INDC(NDS)-0833, 2021). A site's number counts its element's sites in the structure's order.", "Spin–orbit coupling is left out, which can move the gradients at and beside Sb. In our tests it moved some heavy elements' by next to nothing, and Bi's in Bi₂Se₃ by over half.", "The gradient at Ni is less sure than the known error says. In our repeats of gradients over 0.3 × 10²¹ V/m² that passed our other checks, our DFT code's and VASP's sizes differed by over a quarter at 17 of 48 sites of Ni and 12 of 44 of Ir, against 4% of all others."], "caution": "Some of these results are doubtful; see the notes after them.", "values": {"sites": {"Mg1": {"Vzz_1e21_V_per_m2": -1.17, "asymmetry": 0.12, "isotope": "25Mg", "quadrupole_coupling_size_MHz": 5.65, "highest_NQR_line_MHz": 1.69}, "Mg2": {"Vzz_1e21_V_per_m2": 1.58, "asymmetry": 0.77, "isotope": "25Mg", "quadrupole_coupling_size_MHz": 7.62, "highest_NQR_line_MHz": 2.09}, "Mg3": {"Vzz_1e21_V_per_m2": -1.46, "asymmetry": 0.47, "isotope": "25Mg", "quadrupole_coupling_size_MHz": 7.04, "highest_NQR_line_MHz": 2.03}, "Ni": {"Vzz_1e21_V_per_m2": 2.95, "asymmetry": 0.19, "isotope": "61Ni", "quadrupole_coupling_size_MHz": 11.5, "highest_NQR_line_MHz": 5.81}, "Sb": {"Vzz_1e21_V_per_m2": 12.7, "asymmetry": 0.51, "Vzz_axis": "along a", "isotope": "121Sb", "quadrupole_coupling_size_MHz": 167, "highest_NQR_line_MHz": 47.9}}}, "structure": {"cell": {"a": 5.231, "b": 7.006, "c": 13.614}, "sites": [["Mg", "4g", 0, 0.2856, 0], ["Mg", "4i", 0, 0, 0.1637], ["Mg", "8l", 0, 0.2619, 0.3745], ["Ni", "4e", 0.2825, 0, 0], ["Sb", "4j", 0.5, 0, 0.3155]], "relaxed_in": "r²SCAN", "starting_structure": "a calculated one from the Alexandria database"}, "ground_state": {"method": "r²SCAN", "program": "our DFT code", "energy_above_hull_meV_per_atom": 90, "magnetic_order": "none"}, "notes_on_the_results": {"notes": ["By Löwdin's projections, Sb's p orbital along the axis of Vzz holds 1.53 electrons, and the two across it 1.60 each on average. These counts move charge from anions to cations, so they compare only between sites with like neighbours, and to about 0.03 electron. In our tests an imbalance of under 0.2 electron followed the gradient poorly.", "At Mg1, Mg2, Mg3 and Ni, a coarser mesh of k-points may change the gradient by up to a quarter, or by 0.04 × 10²¹ V/m² where it is small."]}, "run_times": {"this_property": ["Our DFT code, r²SCAN single point with electric field gradients, 2 runs (12 atoms): 11 s (360 k-points) and 18 s (768 k-points) on 16 vCPUs (AMD EPYC).", "Our DFT code, r²SCAN single point (12 atoms, 360 k-points): 11 s on 16 vCPUs (AMD EPYC).", "Together these used 11 vCPU-minutes."]}}